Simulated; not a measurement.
{"formula": "Pb2CdO2Cl2", "space_group": "C2/m", "property": "large polarons", "method": {"name": "r²SCAN+rVV10, by Fröhlich's model and Feynman's solution of it, from the band masses, the Born charges and the vibrations at Γ, with the response to a field in r²SCAN", "program": "dft", "known_error": "In our tests on six simple semiconductors and halides, the electrons' coupling lay within 20% of the value that follows from measurements in five (listed by Devreese, arXiv:cond-mat/0004497) and was half of it in CuCl (whose measured phonon we took from memory), and holes, edges of d or f bands and compounds of Pb, Bi or Po weren't tested."}, "notes": ["Spin–orbit coupling is left out. Where an edge is made of the levels of Pb, other than s levels, it can change that carrier's mass severalfold, and the other values change with the mass.", "Masses are in electron masses, at the polar phonons' energy from each band edge, and α is the Fröhlich coupling. The model leaves out short-range forces, which can trap a carrier whatever its α.", "Here k is in the reciprocal vectors of the cell that is given.", "The remaining notes are on the crystal's structure and ground state.", "The gap in r²SCAN+rVV10 is typically 20 to 30% too narrow, by our tests.", "With spin–orbit coupling a gap in r²SCAN+rVV10 is usually too narrow, so it needn't be nearer the real one than the gap without."], "structure": {"cell": {"a": 12.288, "b": 3.807, "c": 7.677, "beta": 123.52}, "sites": [["Pb", "4i", 0.183, 0, 0.7587], ["Cd", "2a", 0, 0, 0], ["O", "4i", 0.1947, 0, 0.0688], ["Cl", "4i", 0.432, 0, 0.7014]], "relaxed_in": "r²SCAN+rVV10", "starting_structure": "a calculated one from the Materials Project"}, "values": {"electron_frohlich_coupling": 2.34, "electron_polaron_binding_meV": 77, "electron_polaron_mass_m_e": 0.82, "hole_frohlich_coupling": 3.97, "hole_polaron_binding_meV": 132, "hole_polaron_mass_m_e": 3.6, "mean_longitudinal_polar_phonon_meV": 32}, "ground_state": {"method": "r²SCAN+rVV10", "program": "dft", "energy_above_hull_meV_per_atom": 0, "magnetic_order": "none"}, "notes_on_the_results": {"notes": ["ε∞ is 4.51 and ε₀ is 15.1, and 1/ε∞ − 1/ε₀, as a mean over directions, is 0.153. The longitudinal polar modes that screen most lie between 14 and 62 meV. One mean stands for them only roughly.", "Electrons, at a point near k = (1.08, 0, −0.38): the conductivity mass is 0.49, and α uses ⟨√m⟩² = 0.51. Summed over the polar modes, α is 2.34, and with a mean phonon of 32 meV the length √(ħ/2mω) is 15.2 Å. The polaron is bound by 77.0 meV, and its mass is 0.82.", "Holes, at the zone-boundary point k = (1, 0, 0): the conductivity mass is 1.4, and α uses ⟨√m⟩² = 1.4. Summed over the polar modes, α is 3.97, and with a mean phonon of 31 meV the length √(ħ/2mω) is 9.2 Å. The polaron is bound by 132 meV, and its mass is 3.6. Another valley at a point near k = (0.97, 0, −0.24), 0.12 eV further from the gap, is left out."]}, "run_times": {"this_property": ["r²SCAN+rVV10 finite-difference Γ-point phonons with their ground state (7 atoms, 108 k-points): 35 s on 16 vCPUs (AMD EPYC).", "r²SCAN DFPT permittivity and Born charges with their ground state (7 atoms, 108 k-points, further k-points of its own for the field's response): 12 s on 16 vCPUs (AMD EPYC).", "r²SCAN+rVV10 single point with band energies (7 atoms, 60 k-points, bands at 196 k-points): 7 s on 16 vCPUs (AMD EPYC).", "r²SCAN+rVV10 single point with band energies, 4 runs (7 atoms, 60 k-points): from 7 s (bands at 6 k-points) to 20 s (bands at 10 k-points) on 4 vCPUs, summing to 47 s.", "Together these used 18 vCPU-minutes."]}}